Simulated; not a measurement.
{"formula": "CsCdPO4", "space_group": "P2_1", "property": "band gap under pressure", "method": {"name": "r²SCAN, from cells of slightly less and more volume with the shape and atoms relaxed, at 0 K", "program": "dft", "known_error": "In our tests of r²SCAN on nine mostly stiff crystals without moments, the gap's dE/d ln V was on average 1.0 eV from the measured one and its dE/dP 7 meV per GPa, though a soft crystal's error per GPa can be many times that."}, "notes": ["The remaining notes are on the crystal's structure and ground state.", "The gap in r²SCAN is typically 20 to 30% too narrow, by our tests."], "values": {"gap_slope_with_pressure_meV_per_GPa": 38.8, "gap_slope_with_log_volume_eV": -1.07, "least_direct_gap_slope_with_log_volume_eV": -1.56, "hydrostatic_bulk_modulus_GPa": 27.7}, "structure": {"cell": {"a": 9.136, "b": 5.669, "c": 9.546, "beta": 90.18}, "sites": [["Cs", "2a", 0.1807, 0, 0.4847], ["Cs", "2a", 0.3219, 0.9569, 0.9844], ["Cd", "2a", 0.0949, 0.4502, 0.1628], ["Cd", "2a", 0.4272, 0.5101, 0.6584], ["P", "2a", 0.1019, 0.4498, 0.8109], ["P", "2a", 0.4159, 0.4709, 0.3068], ["O", "2a", 0.0486, 0.0736, 0.1833], ["O", "2a", 0.079, 0.1863, 0.774], ["O", "2a", 0.1826, 0.4722, 0.9528], ["O", "2a", 0.1954, 0.5659, 0.6951], ["O", "2a", 0.2512, 0.5163, 0.3322], ["O", "2a", 0.4375, 0.2558, 0.2095], ["O", "2a", 0.4887, 0.6892, 0.2418], ["O", "2a", 0.4911, 0.3994, 0.4472]], "relaxed_in": "r²SCAN", "starting_structure": "a measured one from the Crystallography Open Database"}, "ground_state": {"method": "r²SCAN", "program": "dft", "energy_above_hull_meV_per_atom": 0, "band_gap_eV": 3.59, "magnetic_order": "none"}, "notes_on_the_results": {"notes": ["With 2% less and more volume (steps of 0.02 in ln V), and the shape and atoms relaxed, the pressure changes by +0.56 and −0.55 GPa, which is a bulk modulus of 27.7 GPa. Each 1% of volume changes a by 0.81%, b by 0.10% and c by 0.09%, and the angles too.", "The r²SCAN gap changes by +23 meV when squeezed and by −20 meV when stretched, so dE/d ln V is −1.07 eV and dE/dP is 38.8 meV per GPa.", "The least direct gap changes by +33 meV when squeezed and by −30 meV when stretched, so its dE/d ln V is −1.56 eV and its dE/dP is 56.3 meV per GPa."]}, "run_times": {"this_property": ["r²SCAN relaxation in a fixed cell, 7 runs (28 atoms, 80 k-points): from 38 s (3 steps) to 96 s (4 steps) on 16 vCPUs, summing to 7.1 min.", "r²SCAN single point with band energies, 3 runs (28 atoms, 24 k-points, bands at 36 k-points): 11 to 48 s each on 16 vCPUs, summing to 91 s.", "Together these used 2.3 vCPU-hours."]}}